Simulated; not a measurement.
{"formula": "V4SiC2", "space_group": "Cmcm", "property": "optical response and colour of a metal", "method": {"name": "r²SCAN", "program": "dft", "known_error": "In our tests on 21 metals, its reflectance near 633 nm missed the measured one by 4 percentage points in the median, but by 19 to 28 in copper, TiN and AuAl₂, and in an earlier test by 38 in VN."}, "notes": ["The spectrum is that of independent particles, without local fields or spin–orbit coupling. The free electrons' damping isn't calculated, but taken as 0.1 eV. The transitions between bands are smeared by 0.1 eV, and their lifetimes, which would smooth peaks and dips, are left out.", "A reflectance is a flat surface's at normal incidence, and the colour is that of its mirror reflection in daylight. They and ε are means over polarisations. The film is free-standing and has that mean ε, and the sunlight is AM1.5G. The sphere is far smaller than the wavelength, and a value for a range is a mean over photon energy.", "The lowest plasmon is taken as the first energy at which ε₁ rises through zero with an ε₂ under 2, or under 5 if that zero is sharp. The strongest peak of energy loss can lie far higher. Over 8 eV ε₁ often grazes zero, so the plasmon can be many eV wide, and another zero could have counted. Its energy hasn't been tested against measurement."], "structure": {"cell": {"a": 3.036, "b": 9.735, "c": 10.282}, "sites": [["V", "4a", 0, 0, 0], ["V", "4c", 0, 0.4183, 0.25], ["V", "8f", 0, 0.2633, 0.6079], ["Si", "4c", 0, 0.108, 0.25], ["C", "8f", 0, 0.3642, 0.0609]], "relaxed_in": "r²SCAN", "starting_structure": "a calculated one from the Alexandria database"}, "values": {"unscreened_plasma_energy_of_free_electrons_eV": 2.62, "least_unscreened_plasma_energy_over_polarisations_eV": 2.52, "polarisation_of_plasmon_and_onset": "none, as they are those of the mean ε", "lowest_plasmon_eV": 22.71, "interband_onset_eV": null, "reflectance_percent": {"450 nm": 45, "550 nm": 52, "633 nm": 56, "650 nm": 56}, "permittivity_at_633_nm": {"ε1": -0.88, "ε2": 22}, "interband_ε2": {"0.5 eV": 95, "0.75 eV": 50, "1 eV": 33, "1.25 eV": 36, "1.5 eV": 36, "2 eV": 22, "3 eV": 16, "5 eV": 11}, "plasmonic_quality_−ε1/ε2_at_633_nm": 0.04, "colour_CIELAB": {"L*": 78, "a*": 1, "b*": 7, "C*": 7}, "sunlight_absorbed_by_an_opaque_piece_percent": 42, "daylight_through_a_10_nm_film_percent": 24, "width_of_hyperbolic_range_eV": 0.0, "absorption_of_a_small_sphere_in_water_um2_per_um3": {"400 to 700 nm": 14, "700 to 1350 nm": 4.2}, "mean_interband_ε2_from_800_to_2500_nm": 45}, "ground_state": {"method": "r²SCAN", "program": "dft", "energy_above_hull_meV_per_atom": 54, "magnetic_order": "none"}, "notes_on_the_results": {"notes": ["The free electrons' plasma energy is 2.62 eV (2.8 along a, 2.5 along b and 2.5 along c). The mean ε₁ first rises through zero at 0.22 eV, but with an ε₂ of 170 that is too damped to count as a plasmon. The lowest zero that is sharp, or has little loss, is the plasmon at 22.71 eV.", "The mean ε₂ of the transitions between bands is already over 1 at 0.3 eV, the lowest energy that is looked at, so no onset is given. A clear window, in which it stays under 1 just above the plasmon, is looked for only where the plasmon lies under 5 eV.", "At 633 nm, by axis, ε is 1.3 + 21i along a, 1.3 + 22i along b and −5.2 + 24i along c. Depending on the polarisation, it reflects 53% along a, 54% along b and 61% along c, a contrast of 8 points.", "The absorption of a small sphere of it in water has no strong, clear peak between 0.5 and 5 eV, but rises to 42 μm² per μm³ by 5 eV. The sphere's plasmon needs ε₁ near −3.5 and a small ε₂.", "From 0.34 eV to 1.05 eV, ε₁ is negative for one polarisation and positive for another, and that is the widest of several such stretches. But to count as hyperbolic it has to be larger in size than ε₂ in both, and no such range is 0.05 eV wide. Within that stretch it comes nearest at 0.91 eV, where ε is −13 + 35i along a, −1.1 + 39i along b and 13 + 36i along c."]}, "run_times": {"this_property": ["r²SCAN single point with independent-particle optics (14 atoms, 450 k-points, 91 empty bands): 31 min on 4 vCPUs (AMD EPYC)."]}}